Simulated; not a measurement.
{"formula": "Zr5S8", "space_group": "R-3m", "property": "surface energy and work function", "of": {"face": "(0 0 0 1)", "terminations": ["Zr, with 3 S at 1.46 Å beneath it as cut", "3 S, with S at 0.09 Å beneath it as cut"]}, "method": {"name": "r²SCAN on a slab", "program": "dft", "known_error": "In our r²SCAN tests, work functions were 0.2 eV too low on average and up to 0.7 (37 faces of 16 crystals), and five elements' mean surface energies within 21% of measurement; compounds' are untested."}, "notes": ["The surface stress is rough: in our test on one face of a metal, it went from 0.8 to 1.9 N/m with the mesh and the thickness.", "The cut breaks 6.5 Zr–S (2.58 Å) bonds per nm², for the two new faces together.", "The slab's two sides differ, so its energy and stress are their means, and any pair of numbers is in the order of the terminations.", "The slab is bare and stoichiometric. A learned potential (PET-OMat) chose its cut and starting positions, from which r²SCAN relaxed it, with its middle held. A reconstruction may have been missed, and no other thickness was tried."], "caution": "The crystal's structure or ground state is in some doubt; see the notes after the results.", "structure": {"cell": {"a": 7.28, "c": 17.972}, "sites": [["Zr", "3a", 0, 0, 0], ["Zr", "3b", 0, 0, 0.5], ["Zr", "9d", 0.5, 0, 0.5], ["S", "6c", 0, 0, 0.2473], ["S", "18h", 0.1649, 0.8351, 0.5854]], "relaxed_in": "r²SCAN", "starting_structure": "a guess, made by putting other elements into another crystal's structure, and relaxing or resizing it with learned potentials", "slab": {"atoms": 26, "thickness_A": 12.0, "surface_cell": {"a": 7.28, "b": 7.28, "gamma": 120.0}}}, "values": {"mean_surface_energy_J_per_m2": 0.56, "work_function_eV": [2.56, 5.35], "mean_tensile_surface_stress_averaged_over_directions_N_per_m": -0.6, "outer_atoms_move_out_from_slab_middle_A": [{"Zr": -0.55}, {"S": -0.05}]}, "ground_state": {"method": "r²SCAN", "program": "dft", "energy_above_hull_meV_per_atom": 0, "magnetic_order": "none"}, "notes_on_the_results": {"notes": ["Another cut of this face gives 0.5 J/m².", "The remaining notes are on the crystal's structure and ground state.", "Learned potentials relaxed some other structures of this formula and put them higher, and DFT didn't calculate them, so one may still be lower."]}, "run_times": {"this_property": ["The learned potential PET-OMat, first guess at the structure, which DFT may not use (13 atoms): 7 s on 4 vCPUs (Intel Xeon).", "The learned potential PET-OMat, screening and relaxations of candidate slabs, 3 runs (at most 112 atoms): from 43 s (1 face) to 2.3 min (13 faces) on 16 vCPUs, summing to 4.0 min.", "r²SCAN relaxation in a fixed cell, 4 runs (cell with vacuum): from 17 s (26 atoms, 25 k-points, 5 steps) to 60 s (52 atoms, 15 k-points, 6 steps) on 16 vCPUs (AMD EPYC), summing to 2.2 min.", "r²SCAN single point, 8 runs: from 13 s (26 atoms, 64 k-points, cell with vacuum) to 77 s (26 atoms, 440 k-points) on 16 vCPUs (AMD EPYC), summing to 4.9 min.", "Together these used 3.0 vCPU-hours.", "These runs were for 4 cuts of its faces together."]}}